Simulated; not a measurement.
{"formula": "LaCrO4", "space_group": "P2_1/c", "property": "surface energy and band edges", "of": {"face": "(0 1 1)", "termination": "O, with O at 0.70 Å and LaCr at 1.09 Å beneath it as cut"}, "method": {"name": "r²SCAN+U (U = 1 eV on Cr) on a slab, with HSE06 for the band edges that are marked so", "program": "dft", "known_error": "Magnets with a gap are untested, and on ten faces of other crystals ionisation energies were on average 0.8 eV too low in r²SCAN and 0.4 eV off in HSE06, and up to 1.7 and 1.1 too low. No slab in those tests had a U."}, "notes": ["The slab was started in the crystal's magnetic order, and no other was tried at the face.", "The band edges are the crystal's own, and leave out the face's states in the gap.", "The moments are sizes, for each element's outermost atoms, however deep those lie. Each is within a sphere whose radius is about 0.4 of its atom's shortest bond, so a change in that bond at the face changes the value by that alone.", "The cut isn't flat, but goes round some atoms.", "The cut breaks 12.0 La–O (2.49 to 2.66 Å) bonds per nm², for the two new faces together.", "In the slab's middle, the orbitals that have a U started from the crystal's own filling. Near its faces they went on from a thinner slab's, which had started from that too. The free atoms were slightly shaken. The outer ions' other fillings weren't searched, and one may lie lower.", "The slab is bare and stoichiometric. A learned potential (PET-OMat) chose its cut and starting positions, from which r²SCAN+U relaxed it, with its middle held. A reconstruction may have been missed.", "The remaining notes are on the crystal's structure and ground state.", "r²SCAN+U can choose the wrong magnetic order, or give one to a crystal that really has none."], "caution": "Some of these results are doubtful; see the notes after them.", "values": {"surface_energy_J_per_m2": 0.52, "ionisation_energy_eV": 5.39, "electron_affinity_eV": 4.83, "ionisation_energy_hse06_eV": 6.61, "electron_affinity_hse06_eV": 4.32, "gap_at_face_eV": 0.33, "filled_surface_states_above_valence_top_eV": 0.23, "tensile_surface_stress_averaged_over_directions_N_per_m": 1.3, "outer_atoms_move_out_from_slab_middle_A": {"O": 0.01}, "moment_within_spheres_of_topmost_atoms_μB": {"Cr": 0.75}, "their_moment_within_spheres_in_the_crystal_μB": {"Cr": 0.77}}, "structure": {"cell": {"a": 6.687, "b": 7.224, "c": 8.348, "beta": 125.25}, "sites": [["La", "4e", 0.1793, 0.1566, 0.2819], ["Cr", "4e", 0.3101, 0.6659, 0.1962], ["O", "4e", 0.1005, 0.661, 0.6081], ["O", "4e", 0.181, 0.0004, 0.7543], ["O", "4e", 0.342, 0.6146, 0.0143], ["O", "4e", 0.3949, 0.2104, 0.1212]], "relaxed_in": "r²SCAN+U (U = 1 eV on Cr)", "starting_structure": "a calculated one from the Materials Project", "slab": {"atoms": 120, "thickness_A": 24.8, "surface_cell": {"a": 6.69, "b": 10.11, "gamma": 79.3}}}, "ground_state": {"method": "r²SCAN+U", "program": "dft", "energy_above_hull_meV_per_atom": 0, "magnetic_order": "ferromagnetic", "kind_of_order_is_decided_in_this_method": false}, "notes_on_the_results": {"notes": ["In HSE06 the crystal and the slab may have their open shells in different states, so its band edges are less sure.", "The remaining notes are on the crystal's structure and ground state.", "The magnetic order is undecided, since the lowest states are too close to rank with confidence.", "In our tests on oxides of tetravalent or pentavalent Cr, so narrow a gap in r²SCAN with a U was typically a quarter of HSE06's. So it may be several times too narrow, though the only one that we could set against measurement was too wide."]}, "run_times": {"this_property": ["The learned potential PET-OMat, first guess at the structure, which DFT may not use (24 atoms): 11 s on 4 vCPUs (Intel Xeon).", "The learned potential PET-OMat, screening and relaxations of candidate slabs, 5 runs: from 11 s (at most 96 atoms) to 13 min (at most 96 atoms, 14 faces) on 16 vCPUs (AMD EPYC), summing to 28 min.", "r²SCAN+U relaxation in a fixed cell, 5 runs (spin-polarised): from 2.1 min (24 atoms, 120 k-points, 6 steps) to 7.3 min (72 atoms, 12 k-points, cell with vacuum, 7 steps) on 16 vCPUs (AMD EPYC), summing to 20 min.", "r²SCAN+U relaxation in a fixed cell, 2 runs (120 atoms, spin-polarised, cell with vacuum): 11 min (12 k-points, 6 steps) and 14 min (8 k-points, 10 steps) on 32 vCPUs (AMD EPYC).", "r²SCAN+U single point, 8 runs (spin-polarised): from 16 s (24 atoms, 100 k-points) to 7.5 min (120 atoms, 8 k-points, cell with vacuum) on 16 vCPUs (AMD EPYC), summing to 22 min.", "r²SCAN+U single point with band energies, 2 runs (spin-polarised): 16 s (24 atoms, 60 k-points, bands at 1 k-point) and 12 min (120 atoms, 15 k-points, bands at 17 k-points, cell with vacuum) on 16 vCPUs (AMD EPYC).", "r²SCAN+U single point with band energies (24 atoms, 3×3×3 k-mesh, bands at 1 k-point, spin-polarised): 18 s on 4 vCPUs (AMD EPYC).", "HSE06 single point with band energies (24 atoms, 3×3×3 k-mesh, bands at 2 k-points, spin-polarised): 68 s on 16 vCPUs (AMD EPYC).", "HSE06 single point, with its SCF unconverged (72 atoms, 6 k-points, spin-polarised, cell with vacuum): 9.6 min on 32 vCPUs (AMD EPYC).", "HSE06 single point (72 atoms, 6 k-points, spin-polarised, cell with vacuum): 3.4 h on 32 vCPUs (AMD EPYC).", "Together these used 150 vCPU-hours.", "These runs were for 3 cuts of its faces together."]}}